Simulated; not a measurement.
{"formula": "C12H36GaI3O6S6", "space_group": "R-3", "property": "electric field gradients and quadrupole couplings", "method": {"name": "r²SCAN+rVV10", "program": "dft", "known_error": "In our tests on 74 crystals, 83 quadrupole couplings of various elements lay typically 10% from the measured ones, and within 25% four times in five, though small ones can be far off."}, "notes": ["The gradients are for atoms at rest. Vzz is the tensor's principal value of largest size. A coupling is the size of eQVzz/h, for the isotope's tabulated quadrupole moment Q (Stone, IAEA, INDC(NDS)-0833, 2021). A site's number counts its element's sites in the structure's order.", "Spin–orbit coupling is left out, which can move the gradients at and beside I. In our tests it moved some heavy elements' by next to nothing, and Bi's in Bi₂Se₃ by over half.", "Our tests had no ²H. Where water or a CH₃, NH₃ or NH₄ group turns, a measured coupling is an average, and can be far smaller.", "The remaining notes are on the crystal's structure and ground state.", "In a crystal of molecules, the gap in r²SCAN+rVV10 was typically 35 to 45% narrower than by G₀W₀ in our tests.", "With spin–orbit coupling a gap in r²SCAN+rVV10 is usually too narrow, so it needn't be nearer the real one than the gap without."], "caution": "The crystal's structure or ground state is in some doubt; see the notes after the results.", "structure": {"cell": {"a": 11.132, "c": 20.486}, "sites": [["Ga", "3a", 0, 0, 0], ["H", "18f", -0.0003, 0.2197, 0.1844], ["H", "18f", 0.0379, 0.7434, 0.6914], ["H", "18f", 0.049, 0.427, 0.4732], ["H", "18f", 0.0327, 0.2103, 0.3755], ["H", "18f", 0.0575, 0.6382, 0.971], ["H", "18f", 0.0154, 0.75, 0.5016], ["C", "18f", 0.0015, 0.2836, 0.3582], ["C", "18f", 0.0066, 0.2966, 0.1493], ["O", "18f", 0.0434, 0.8787, 0.9465], ["S", "18f", 0.066, 0.4715, 0.7422], ["I", "3b", 0, 0, 0.5], ["I", "6c", 0, 0, 0.2516]], "relaxed_in": "r²SCAN+rVV10", "starting_structure": "a calculated one from the Materials Cloud three-dimensional crystals database, as copied in the data set Massive Atomic Diversity"}, "values": {"sites": {"Ga": {"Vzz_1e21_V_per_m2": 0.52, "asymmetry": 0.0, "isotope": "69Ga", "quadrupole_coupling_size_MHz": 2.16, "highest_NQR_line_MHz": 1.08}, "H1": {"Vzz_1e21_V_per_m2": 2.59, "asymmetry": 0.04, "isotope": "2H", "quadrupole_coupling_size_MHz": 0.179, "highest_NQR_line_MHz": 0.136}, "H2": {"Vzz_1e21_V_per_m2": 2.79, "asymmetry": 0.05, "isotope": "2H", "quadrupole_coupling_size_MHz": 0.193, "highest_NQR_line_MHz": 0.147}, "H3": {"Vzz_1e21_V_per_m2": 2.67, "asymmetry": 0.04, "isotope": "2H", "quadrupole_coupling_size_MHz": 0.185, "highest_NQR_line_MHz": 0.14}, "H4": {"Vzz_1e21_V_per_m2": 2.68, "asymmetry": 0.05, "isotope": "2H", "quadrupole_coupling_size_MHz": 0.185, "highest_NQR_line_MHz": 0.141}, "H5": {"Vzz_1e21_V_per_m2": 2.63, "asymmetry": 0.04, "isotope": "2H", "quadrupole_coupling_size_MHz": 0.182, "highest_NQR_line_MHz": 0.139}, "H6": {"Vzz_1e21_V_per_m2": 2.61, "asymmetry": 0.04, "isotope": "2H", "quadrupole_coupling_size_MHz": 0.18, "highest_NQR_line_MHz": 0.137}, "C1": {"Vzz_1e21_V_per_m2": 2.58, "asymmetry": 0.12}, "C2": {"Vzz_1e21_V_per_m2": 2.8, "asymmetry": 0.12}, "O": {"Vzz_1e21_V_per_m2": 17.1, "asymmetry": 0.26, "isotope": "17O", "quadrupole_coupling_size_MHz": 10.6, "highest_NQR_line_MHz": 3.13}, "S": {"Vzz_1e21_V_per_m2": -21.6, "asymmetry": 0.58, "isotope": "33S", "quadrupole_coupling_size_MHz": 36.2, "highest_NQR_line_MHz": 19.1}, "I1": {"Vzz_1e21_V_per_m2": -0.89, "asymmetry": 0.0, "Vzz_axis": "along c", "isotope": "127I", "quadrupole_coupling_size_MHz": 14.8, "highest_NQR_line_MHz": 4.44}, "I2": {"Vzz_1e21_V_per_m2": -2.66, "asymmetry": 0.0, "Vzz_axis": "along c", "isotope": "127I", "quadrupole_coupling_size_MHz": 44.3, "highest_NQR_line_MHz": 13.3}}}, "ground_state": {"method": "r²SCAN+rVV10", "program": "dft", "energy_above_hull_meV_per_atom": 117, "magnetic_order": "none"}, "notes_on_the_results": {"notes": ["By Löwdin's projections, I1's p orbital along the axis of Vzz holds 1.94 electrons, and the two across it 1.90 each on average; I2's p orbital along the axis of Vzz holds 1.93 electrons, and the two across it 1.90 each on average. These counts move charge from anions to cations, so they compare only between sites with like neighbours, and to about 0.03 electron. In our tests an imbalance of under 0.2 electron followed the gradient poorly.", "The remaining notes are on the crystal's structure and ground state.", "The crystal's relaxation moved far from the starting structure."]}, "run_times": {"this_property": ["r²SCAN+rVV10 single point with electric field gradients (64 atoms, 4×4×4 k-mesh): 23 s on 16 vCPUs (Intel Xeon).", "r²SCAN+rVV10 single point (64 atoms, 4×4×4 k-mesh): 25 s on 16 vCPUs (Intel Xeon).", "Together these used 13 vCPU-minutes."]}}